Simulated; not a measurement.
{"formula": "Co2ZnC", "space_group": "R-3m", "property": "relaxed structure and formation energy", "method": {"name": "r²SCAN", "program": "dft", "known_error": "On alloys and other crystals with few anions or none in our tests, it missed measured formation enthalpies by 0.05 eV per atom and volumes by 1.5% on average. Its competing phases and elements may have used any of our builds. Put on one zero, their energies agreed within 0.13 meV per atom in nine of ten, but about one magnetic run in fifty ended in another state."}, "notes": ["A learned potential took the relaxation's first steps, and DFT finished it. No distortion of lower symmetry was looked for, except any that an order of spins or orbitals brings, so the crystal may be unstable against one.", "The hull is built from a list of measured and predicted phases of these elements, in the same method. Most of those were relaxed by a learned potential and then loosely by DFT, which in a few left the potential's cell as it was.", "In our tests the cohesive energies of 22 transition metals missed by 0.4 eV per atom on average, and a compound carries its elements' errors in proportion.", "The states at the Fermi level are averaged over about 0.1 eV.", "Our list of phases has no other structure of this formula, so none was compared.", "r²SCAN puts the magnetic metals Cr, Fe and Co too low in energy beside many of their compounds, so one that has been made can seem unstable, most of all where that element is among its competing phases. In our tests, the formation energies of CoSb, Co₂P, Zr₂Co, HfCo₂, FeGe, FeSi and Cr₃Si lay about 0.1 to 0.2 eV per atom above measured ones, but those of Pt's alloys with Cr or Fe (CrPt₃, FePt, FePt₃ and Fe₃Pt) lay about as far below."], "structure": {"cell": {"a": 2.804, "c": 17.908}, "sites": [["Co", "6c", 0, 0, 0.2207], ["Zn", "3a", 0, 0, 0], ["C", "3b", 0, 0, 0.5]], "relaxed_in": "r²SCAN", "before_relaxation": {"source": "a calculated one from the Alexandria database", "space_group": "R-3m", "cell": {"a": 2.836, "c": 18.143}, "sites": [["Co", "6c", 0, 0, 0.2204], ["Zn", "3a", 0, 0, 0], ["C", "3b", 0, 0, 0.5]]}}, "values": {"formation_energy_eV_per_atom": 0.166, "energy_above_hull_meV_per_atom": 194, "cohesive_energy_eV_per_atom": 4.47, "band_gap_eV": 0.0, "states_at_fermi_level_per_eV_per_atom": 0.37, "unenhanced_sommerfeld_coefficient_mJ_per_K2_per_mol_of_atoms": 0.88, "density_g_per_cm3": 7.97, "volume_Å3_per_atom": 10.17, "magnetic_order": "none", "dimensions_of_bonding": 3, "is_polar": false, "nearest_neighbours_Å": {"Co–C": 1.89, "Co–Zn": 2.59}, "neighbours": {"Co": "3 C at 1.89 Å, 9 Co (3 at 2.52 and 6 at 2.80 Å) and 3 Zn at 2.59 Å", "Zn": "6 Co at 2.59 Å and 6 Zn at 2.80 Å [cuboctahedron]", "C": "6 Co at 1.89 Å [CCo₆ octahedron, angles 84 to 96°]"}, "lowest_mixture_of_other_formulas": [{"formula": "Co2Zn3", "space_group": "P4_132", "share_of_atoms": 0.417, "formation_energy_eV_per_atom": -0.069, "structure_is_from": "our own calculations"}, {"formula": "Co", "share_of_atoms": 0.333}, {"formula": "C", "share_of_atoms": 0.25}], "energy_above_that_mixture_meV_per_atom": 194}, "notes_on_the_results": {"notes": ["Through its 3 C, Co shares edges with 3 Co, and corners with 9 Co (Co–C–Co 96 to 180°). That count leaves out Zn.", "The formation energy is relative to ferromagnetic fcc Co (lower in r²SCAN than its usual form), hcp Zn and graphite.", "No state is clearly lower than this one, of those found from nine collinear starts."]}, "run_times": {"relaxation_and_ground_state": ["The learned potential PET-OMat, first guess at the structure, which DFT may not use (4 atoms): 8 s on 4 vCPUs (Intel Xeon).", "r²SCAN single point, 12 runs: from 4 s (4 atoms, 256 k-points, spin-polarised) to 12 s (8 atoms, 400 k-points, spin-polarised, light settings) on 4 vCPUs (AMD EPYC), summing to 98 s.", "r²SCAN single point (8 atoms, 3,136 k-points, spin-polarised): 48 s on 16 vCPUs (Intel Xeon).", "r²SCAN relaxation (4 atoms, 968 k-points, 6 steps): 9 s on 4 vCPUs (AMD EPYC).", "r²SCAN relaxation, 3 runs: from 8 s (4 atoms, 6,272 k-points, 4 steps) to 29 s (8 atoms, 3,136 k-points, spin-polarised, 5 steps) on 16 vCPUs, summing to 46 s.", "r²SCAN single point with band energies (4 atoms, 1,323 k-points, bands at 582 k-points): 7 s on 4 vCPUs (AMD EPYC).", "Together these used 33 vCPU-minutes."]}}